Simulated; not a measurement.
{"formula": "Ba3B6O11F2", "space_group": "P2_1", "property": "surface energy and band edges", "of": {"face": "(1 0 -1)", "terminations": ["O, with B at 0.34 Å beneath it as cut", "Ba, with O at 0.14 Å and 3 O at 0.94 Å beneath it as cut"]}, "method": {"name": "r²SCAN on a slab", "program": "dft"}, "notes": ["The cut breaks 13.3 Ba–O (2.72 to 3.16 Å), 3.3 B–O (1.47 to 1.51 Å) and 1.1 Ba–F (2.59 Å) bonds per nm², for the two new faces together.", "The slab's two sides differ, so its energy and stress are their means, and any pair of numbers is in the order of the terminations.", "The slab is bare and stoichiometric. A learned potential (PET-OMat) chose its cut and starting positions, from which r²SCAN relaxed it, with its middle held.", "The remaining notes are on the crystal's structure and ground state.", "The gap in r²SCAN is typically 20 to 30% too narrow, by our tests."], "caution": "Some of these results are doubtful; see the notes after them.", "values": {"mean_surface_energy_J_per_m2": null, "ionisation_energy_eV": null, "electron_affinity_eV": null}, "structure": {"cell": {"a": 6.571, "b": 8.521, "c": 9.696, "beta": 101.27}, "sites": [["Ba", "2a", 0.0054, 0, 0.2398], ["Ba", "2a", 0.4363, 0.1537, 0.9649], ["Ba", "2a", 0.4383, 0.6465, 0.4578], ["B", "2a", 0.0052, 0.3202, 0.4524], ["B", "2a", 0.0791, 0.6274, 0.1358], ["B", "2a", 0.0821, 0.8528, 0.9338], ["B", "2a", 0.0916, 0.0959, 0.6349], ["B", "2a", 0.289, 0.3818, 0.2026], ["B", "2a", 0.3091, 0.8596, 0.7335], ["O", "2a", 0.0067, 0.6761, 0.2648], ["O", "2a", 0.0538, 0.4765, 0.4483], ["O", "2a", 0.0578, 0.022, 0.9584], ["O", "2a", 0.1164, 0.2917, 0.1582], ["O", "2a", 0.1214, 0.773, 0.0692], ["O", "2a", 0.1415, 0.2207, 0.535], ["O", "2a", 0.1765, 0.7612, 0.6237], ["O", "2a", 0.2618, 0.8214, 0.8687], ["O", "2a", 0.2841, 0.5414, 0.1864], ["O", "2a", 0.2876, 0.0241, 0.6958], ["O", "2a", 0.4704, 0.307, 0.2637], ["F", "2a", 0.3583, 0.4359, 0.8874], ["F", "2a", 0.3675, 0.933, 0.3863]], "relaxed_in": "r²SCAN", "starting_structure": "a measured one from the Crystallography Open Database", "slab": {"atoms": 132, "thickness_A": 17.7, "surface_cell": {"a": 8.52, "b": 10.6, "gamma": 90.0}}}, "ground_state": {"method": "r²SCAN", "program": "dft", "energy_above_hull_meV_per_atom": 0, "magnetic_order": "none"}, "notes_on_the_results": {"notes": ["More than 3.5 Å below the face, neighbouring atoms move 0.5 Å against each other as the slab relaxes, so it may no longer be a piece of this crystal. So its figures are unreliable, and none is given as a value."], "on_the_method": {"known_error": "None applies, since it gives no value."}}, "run_times": {"this_property": ["The learned potential PET-OMat, first guess at the structure, which DFT may not use (44 atoms): 15 s on 4 vCPUs (AMD EPYC).", "The learned potential PET-OMat, screening and relaxations of candidate slabs, 5 runs: from 3.0 min (at most 128 atoms, 1 face) to 11 min (at most 200 atoms, 8 faces) on 16 vCPUs, summing to 35 min.", "r²SCAN single point, 21 runs: from 10 s (44 atoms, 32 k-points) to 8.4 min (132 atoms, 45 k-points, cell with vacuum) on 16 vCPUs, summing to 27 min.", "r²SCAN relaxation in a fixed cell, 8 runs (cell with vacuum): from 43 s (88 atoms, 4 k-points, 8 steps) to 94 s (132 atoms, 6 k-points, 7 steps) on 16 vCPUs (AMD EPYC), summing to 8.9 min.", "r²SCAN single point with band energies, 4 runs (132 atoms, cell with vacuum): from 2.9 min to 3.7 min (both of those: 6 k-points, bands at 17 k-points) on 16 vCPUs (AMD EPYC), summing to 13 min.", "r²SCAN single point with band energies, 2 runs (44 atoms, bands at 1 k-point): 31 s (12 k-points) and 38 s (16 k-points) on 4 vCPUs (AMD EPYC).", "HSE06 single point with band energies (44 atoms, 12 k-points, bands at 1 k-point): 52 s on 16 vCPUs (AMD EPYC).", "HSE06 single point, 3 runs (88 atoms, 4 k-points, cell with vacuum): 80 s to 1.9 min each on 16 vCPUs (AMD EPYC), summing to 5.0 min.", "Together these used 24 vCPU-hours.", "These runs were for 6 cuts of its faces together."]}}